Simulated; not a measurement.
{"formula": "La2AgAu4Zn3", "space_group": "P-4m2", "property": "electric field gradients and quadrupole couplings", "method": {"name": "r²SCAN", "program": "dft", "known_error": "These runs use's own PAW data, which differ from the ground state's."}, "notes": ["The gradients are for atoms at rest. Vzz is the tensor's principal value of largest size. A coupling is the size of eQVzz/h, for the isotope's tabulated quadrupole moment Q (Stone, IAEA, INDC(NDS)-0833, 2021). A site's number counts its element's sites in the structure's order.", "Spin–orbit coupling is left out, which can move the gradients at and beside Au. In our tests it moved some heavy elements' by next to nothing, and Bi's in Bi₂Se₃ by over half."], "caution": "Some of these results are doubtful; see the notes after them.", "structure": {"cell": {"a": 4.341, "c": 11.199}, "sites": [["La", "2g", 0, 0.5, 0.2541], ["Ag", "1a", 0, 0, 0], ["Au", "1c", 0.5, 0.5, 0.5], ["Au", "1d", 0, 0, 0.5], ["Au", "2g", 0, 0.5, 0.8518], ["Zn", "1b", 0.5, 0.5, 0], ["Zn", "2g", 0, 0.5, 0.6256]], "relaxed_in": "r²SCAN", "starting_structure": "a calculated one from the Alexandria database"}, "values": {"sites": {"La": {"Vzz_1e21_V_per_m2": -3.97, "asymmetry": 0.62, "isotope": "139La", "quadrupole_coupling_size_MHz": 19.8, "highest_NQR_line_MHz": 4.07}, "Ag": {"Vzz_1e21_V_per_m2": -0.13, "asymmetry": 0.0}, "Au1": {"Vzz_1e21_V_per_m2": -5.07, "asymmetry": 0.0, "Vzz_axis": "along c", "isotope": "197Au", "quadrupole_coupling_size_MHz": 67.0, "highest_NQR_line_MHz": 33.5}, "Au2": {"Vzz_1e21_V_per_m2": -4.03, "asymmetry": 0.0, "Vzz_axis": "along c", "isotope": "197Au", "quadrupole_coupling_size_MHz": 53.4, "highest_NQR_line_MHz": 26.7}, "Au3": {"Vzz_1e21_V_per_m2": -13.5, "asymmetry": 0.58, "Vzz_axis": "along c (towards a neighbouring Zn)", "isotope": "197Au", "quadrupole_coupling_size_MHz": 178, "highest_NQR_line_MHz": 93.9}, "Zn1": {"Vzz_1e21_V_per_m2": -2.81, "asymmetry": 0.0, "isotope": "67Zn", "quadrupole_coupling_size_MHz": 8.3, "highest_NQR_line_MHz": 2.49}, "Zn2": {"Vzz_1e21_V_per_m2": -2.27, "asymmetry": 0.16, "isotope": "67Zn", "quadrupole_coupling_size_MHz": 6.7, "highest_NQR_line_MHz": 2.0}}}, "ground_state": {"method": "r²SCAN", "program": "dft", "energy_above_hull_meV_per_atom": 45, "magnetic_order": "none"}, "notes_on_the_results": {"notes": ["At Au1, a coarser mesh of k-points changes the gradient by 5%.", "By Löwdin's projections in the DFT code, Au1's d orbitals hold 9.73 electrons, and dxy + dx²−y² − (dxz + dyz)/2 − dz² is +0.02, with z along the axis of Vzz; Au2's d orbitals hold 9.73 electrons, and dxy + dx²−y² − (dxz + dyz)/2 − dz² is +0.02, with z along the axis of Vzz; Au3's d orbitals hold 9.69 electrons, and dxy + dx²−y² − (dxz + dyz)/2 − dz² is −0.01, with z along the axis of Vzz. These counts move charge from anions to cations, so they compare only between sites with like neighbours, and to about 0.03 electron. A positive imbalance makes Vzz more positive, but uneven p orbitals, which aren't counted, often outweigh it.", "The gradient at Au1, Au2 and Au3 is less sure than the known error says. Those of linear gold(I) were 11 to 38% too small, and those of square-planar gold(III) up to 1.9 mm/s off, most of all where the measured one is near zero.", "At La, Ag, Zn1 and Zn2, a coarser mesh of k-points may change the gradient by up to a quarter, or by 0.04 × 10²¹ V/m² where it is small."]}, "run_times": {"this_property": ["r²SCAN single point with electric field gradients (10 atoms, 1,960 k-points): 4.3 min on 4 vCPUs (Intel Xeon).", "r²SCAN single point with electric field gradients on a coarser k-mesh as a check (10 atoms, 968 k-points): 1.9 min on 4 vCPUs (Intel Xeon).", "r²SCAN single point (10 atoms, 384 k-points): 38 s on 4 vCPUs (AMD EPYC).", "Together these used 27 vCPU-minutes."]}}